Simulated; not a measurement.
{"formula": "Ba2YAlSe5", "space_group": "P-1", "property": "point defect", "of": {"defect": "Y vacancy"}, "method": {"name": "HSE06 supercell at one k-point, with the atoms held where r²SCAN+rVV10 left them after a search in PBEsol, and corrected for its size", "program": "VASP 6.6.1, with our DFT code for the band gap and the permittivities, and pydefect 0.10.1 for the correction", "known_error": "This sort of defect wasn't checked systematically, but donors' levels deeper than 0.1 eV were 0.3 eV from measured ones on average, and anion vacancies' 0.5 eV; it binds localised holes less deeply than our study in r²SCAN, by up to 2 eV in the widest gaps."}, "notes": ["Charges from +3 to −3 were calculated, in a supercell of 54 atoms whose images lie 10.6 Å apart. There, at one mean-value k-point, away from Γ, VASP relaxed 61 defect structures with PBEsol, and then, with r²SCAN+rVV10, the best at each charge that the defect held. A relaxation stops, often at its first step in the second functional, once it is predicted to gain under 4 meV more in the first or 8 meV in the second, and that gain is counted. One that runs out of steps may have up to 50 meV left. The size correction (after Kumagai and Oba) uses a static permittivity of 11.5 to 12.5 by axis.", "At a charge of −1 or above, the vacancy's holes can bond the anions around it in many ways. So further starting structures brought those anions together, or moved one towards the empty site. The most promising new structures, if any, were also relaxed in r²SCAN+rVV10, and count where it finds them clearly lower. A still lower one isn't ruled out.", "The remaining notes are on the crystal's structure and ground state.", "The gap in r²SCAN+rVV10 is typically 20 to 30% too narrow, by our tests."], "caution": "Some of these results are doubtful; see the notes after them.", "values": {"host_band_gap_eV": 2.53, "stable_charges": null, "transition_levels": [{"charges": "+3/+1", "above_valence_band_eV": null, "below_conduction_band_eV": null}, {"charges": "+1/-1", "above_valence_band_eV": 0.97, "below_conduction_band_eV": 1.56}, {"charges": "-1/-3", "above_valence_band_eV": 1.43, "below_conduction_band_eV": 1.1}]}, "structure": {"cell": {"a": 7.293, "b": 8.683, "c": 9.424, "alpha": 103.57, "beta": 102.9, "gamma": 107.46}, "sites": [["Ba", "2i", 0.1308, 0.4759, 0.2893], ["Ba", "2i", 0.1627, 0.991, 0.2951], ["Y", "2i", 0.4977, 0.2295, 0.998], ["Al", "2i", 0.3044, 0.3717, 0.6899], ["Se", "2i", 0.008, 0.7582, 0.5057], ["Se", "2i", 0.2037, 0.9108, 0.9453], ["Se", "2i", 0.2117, 0.4076, 0.9252], ["Se", "2i", 0.4815, 0.6499, 0.6876], ["Se", "2i", 0.488, 0.1866, 0.6852]], "relaxed_in": "r²SCAN+rVV10", "starting_structure": "a guess, made by putting other elements into another crystal's structure, and relaxing or resizing it with learned potentials"}, "ground_state": {"method": "r²SCAN+rVV10", "program": "our DFT code", "energy_above_hull_meV_per_atom": 0, "magnetic_order": "none"}, "notes_on_the_results": {"notes": ["VASP then ran HSE06 on seven of the defect's structures and on the perfect cell, with the atoms held. Those are the states that were stable in r²SCAN or might become so, and the hybrid hasn't tested any other charge. The valence-band top is the perfect cell's highest level, moved by r²SCAN's step from its k-point to the true top, and the gap of 2.5 eV is HSE06's by our DFT code.", "As the Fermi level rises through the gap, the defect's charge seems to go from +3 to +1, then −1, then −3. (+3/+1) isn't settled: at a charge of +2, its electron might trap itself in so polar a crystal, and no distortion that would trap it was calculated. Whatever that state's energy, the charges +3 and +1 cross 0.01 eV above the valence-band top and 2.52 eV below the conduction-band bottom. The charge of +1 may not be stable at all, since the state at a charge of +2 may lie lower. (+1/−1) lies 0.97 eV above the valence-band top and 1.56 eV below the conduction-band bottom. It takes more than one electron at once (negative U), and there the charge 0 lies 0.20 eV higher. (−1/−3) lies 1.43 eV above the valence-band top and 1.10 eV below the conduction-band bottom. It takes more than one electron at once, but there the charge −2 lies 0.09 eV higher, so near that a negative U isn't shown.", "Counting from the valence-band top, the study from r²SCAN+rVV10's energies, in the same gap, has (+1/−1) at 0.95 eV; (−1/−2) unsettled at 1.03 eV; (−2/−3) at 1.58 eV. That study's energy at a charge of −2 isn't plain r²SCAN's, whose self-interaction tends to spread a carrier. The trapped hole's energy is taken from its orbital, as calculated in the same structure without that carrier.", "At a charge of −3, its 6 nearest Se (at first 2.80 to 3.03 Å away) move about 0.15 Å outwards. At a charge of −1, its 6 nearest Se (at first 2.80 to 3.03 Å away) move by up to 0.9 Å outwards and 0.1 Å inwards, and two Se have formed a bond of 2.42 Å. At a charge of +1, one Se atom nearby moves 2.4 Å, into the empty site, and then has 2 Se at 2.42 to 2.48 Å. At a charge of +3, one Se atom nearby moves 3.1 Å, into the empty site, and then has 4 Se at 2.44 to 2.73 Å.", "With self-interaction taken out, the study in r²SCAN traps a hole 1.58 eV from the valence-band top, at a charge of −2. Methods can differ by half an eV or more on such a carrier, even on one structure.", "At a charge of +3 it has in effect become Se on Y's site beside a vacancy of Se. No barrier to that change was calculated, so a plain vacancy may persist, with other levels. Only the nearest neighbours are listed, so longer bonds may be left out.", "HSE06 often makes so wide a gap too narrow, by a few tenths of an eV or, in the widest, by over 2 eV, so levels may lie further from one edge or both than is given, and one just inside the true gap may be missed."]}, "run_times": {"this_property": ["Our DFT code, r²SCAN single point (18 atoms, 24 k-points): 19 s on 4 vCPUs (AMD EPYC).", "Our DFT code, r²SCAN single point (18 atoms, 80 k-points): 17 s on 16 vCPUs (AMD EPYC).", "Our DFT code, r²SCAN single point with band energies, 3 runs (18 atoms, 24 k-points): from 10 s (bands at 14 k-points) to 22 s (bands at 93 k-points) on 16 vCPUs (AMD EPYC), summing to 44 s.", "Our DFT code, HSE06 single point with band energies (18 atoms, 24 k-points, bands at 1 k-point): 3.9 min on 32 vCPUs (Intel Xeon).", "Our DFT code, r²SCAN single point with band energies (18 atoms, 36 k-points, bands at 4 k-points): 8 s on 16 vCPUs (AMD EPYC).", "Our DFT code, r²SCAN DFPT Γ-point phonons, permittivity and Born charges with their ground state (18 atoms, 36 k-points, further k-points of its own for the field's response): 94 s on 16 vCPUs (AMD EPYC).", "pydefect, finite-size charge corrections, 79 runs: 1 to 6 s each on 4 vCPUs, summing to 3.5 min.", "Its runs, timed or not, include those on the perfect crystal, and the semilocal search for the defect's structures."]}}